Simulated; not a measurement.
{"material": "Be₄B on Ga₂AsSb(001)", "family": "metallic compounds on III–V and II–VI semiconductors", "design": {"semiconductor": "Ga2AsSb", "face": "(001)", "contact": "Be4B"}, "name": "Be₄B on Ga₂AsSb(001)", "semiconductor": "Ga2AsSb", "semiconductor_face": "(001)", "contact": "Be4B", "contact_structure": "relaxed from COD 1511458", "contact_space_group": "P4/nmm", "spin": "none, so any magnetic order is left out", "terminating_element": null, "segregated_element": null, "method": "Periodic cells of alternating semiconductor and contact, each with two interfaces and its own orientation of the contact, which takes the strain. The learned potential PET-MAD chose each cell's endings and arrangement. Our DFT code then relaxed all but the semiconductor's middle in r²SCAN (PAW, 480 eV). A barrier joins r²SCAN's Fermi level to the bulk's HSE06 band edges through the electrostatic potential in that middle, with spin–orbit coupling in the valence edge. It and the interface energy are means of the cell's two interfaces. The interface energy is against the bulk semiconductor and the strained contact, whose strain energy is the learned potential's, at the chemical potentials given, which are in the middle of any range that is left free, and against the pure element for any added atoms. That with no reservoir has each cell at the potentials that favour it least, of those that the two crystals allow with the difference between the two mixed elements held as given. A relaxation has settled once its forces are under 0.12 eV/Å and the next step promises under 0.03 eV, or once they are under 0.35 eV/Å and two steps have gained under 0.03 eV.", "check_against_measurements": {"summary": "This method failed its comparison with measurements on such contacts. Against 47 published barriers of cleanly laid contacts on III–V crystals, nearly all pure metals and two on an antimony-covered face, it was 0.30 eV off (root mean square), and 0.19 eV too low on average. The difference between two contacts on one crystal was 0.22 eV off, which is worse than the 0.17 eV of predicting none, though the difference between two semiconductors under one metal did beat that. These compounds, the ordered alloys and interface energies are unchecked. So these values are this method's, and aren't known to be a real contact's.", "properties": {}}, "notes": ["with one cell, the barrier is that of the arrangement found, and another search could give a different one", "arsenic's chemical potential is against its layers as r²SCAN relaxed them, which lie much further apart than in grey arsenic", "every interface is clean and at 0 K; the search lets the outer 3 to 4 Å of each crystal mix, which for a reactive metal can take up most or all of the contact, as that may be only 11 Å thick", "the search is short and can miss the lowest arrangement, and the barriers have no image lowering or band bending", "the k-mesh is shifted to leave out the zone's centre, so states at a band's very edge aren't sampled; a negative barrier means that the Fermi level lies in the band, and its size is rough", "VASP supplied the band edges' small steps from the k-mesh to the true extrema, and the spin–orbit shift", "the two mixed elements' chemical potentials differ as the energies of formation of GaAs and GaSb do, or as nearly as the contact allows", "Ga₂AsSb is an ordered crystal, which stands for the alloy with equal parts", "a parent compound's calculated gap is 0.2 to 0.4 eV too narrow, so this crystal's is probably narrower than the real alloy's"], "caution": "Some of these results are doubtful; see the notes after them.", "electron_barrier_eV": 0.27, "hole_barrier_eV": 0.15, "hse06_band_gap_eV": 0.41, "interface_energy_J_per_m2": 1.28, "interface_energy_with_no_reservoir_J_per_m2": 1.39, "values_are": "means over the cells", "cells_without_a_result": 0, "barrier_standard_error_eV": 0.14, "barrier_standard_error_is": "from the 0.14 eV by which such a contact's cells usually scatter", "chemical_potentials_against_the_elements_eV": {"Ga": -0.2, "As": -0.63, "Sb": -0.2, "Be": -0.01, "B": -0.04}, "cells": [{"contact_face": "(001)", "contact_strains_percent": [-1.5, -1.5], "area_angstrom2": 87.2, "formula": "As26B32Be112Ga42Sb21", "electron_barrier_eV": 0.27, "hole_barrier_eV": 0.15, "interface_energy_J_per_m2": 1.28, "k_mesh": [4, 4, 1], "largest_force_eV_per_angstrom": 0.109, "relaxation_settled": true, "thickest_mixed_layer_angstrom": 0.0, "contact_atoms": 144, "contact_atoms_over_3.6_angstrom_from_the_semiconductors": 96, "structure_from_the_learned_potential": {"lattice_angstrom": [[4.176, 8.351, 0.0], [-8.351, 4.176, 0.0], [-0.193, -4.168, 38.966]], "species": ["Be", "Be", "Be", "Be", "Be", "Be", "Be", "Be", "Be", "Be", "Be", "Be", "Be", "Be", "Be", "Be", "B", "B", "B", "B", "B", "B", "B", "B", "Be", "Be", "Be", "Be", "Be", "Be", "Be", "Be", "Be", "Be", "Be", "Be", "Be", "Be", "Be", "Be", "As", "As", "As", "As", "As", "Ga", "Ga", "Sb", "Ga", "Ga", "Ga", "Sb", "Sb", "Sb", "Sb", "Sb", "Ga", "Ga", "Ga", "Ga", "Ga", "As", "As", "As", "As", "As", "Ga", "Ga", "Ga", "Ga", "Ga", "Sb", "Sb", "Sb", "Sb", "Sb", "Ga", "Ga", "Ga", "Ga", "Ga", "As", "As", "As", "As", "As", "Ga", "Ga", "Ga", "Ga", "Ga", "Sb", "Sb", "Sb", "Sb", "Sb", "Ga", "Ga", "Ga", "Ga", "Ga", "As", "As", "As", "As", "As", "Ga", "Ga", "Ga", "Ga", "Ga", "Sb", "Sb", "Sb", "Sb", "Sb", "Ga", "Ga", "Ga", "Ga", "Ga", "As", "Ga", "As", "Ga", "As", "As", "As", "As", "Be", "Be", "Be", "Be", "Be", "Be", "Be", "Be", "Be", "Be", "Be", "Be", "Be", "Be", "Be", "Be", "B", "B", "B", "B", "B", "B", "B", "B", "Be", "Be", "Be", "Be", "Be", "Be", "Be", "Be", "Be", "Be", "Be", "Be", "Be", "Be", "Be", "Be", "B", "B", "B", "B", "B", "B", "B", "B", "Be", "Be", "Be", "Be", "Be", "Be", "Be", "Be", "Be", "Be", "Be", "Be", "Be", "Be", "Be", "Be", "Be", "Be", "Be", "Be", "Be", "Be", "Be", "Be", "Be", "Be", "Be", "Be", "Be", "Be", "Be", "Be", "Be", "Be", "Be", "Be", "Be", "Be", "Be", "Be", "Be", "Be", "Be", "Be", "Be", "Be", "Be", "Be", "B", "B", "B", "B", "B", "B", "B", "B"], "cartesian_positions_angstrom": [[-2.868, 8.607, -17.125], [-1.806, 10.711, -17.117], [-4.941, 4.45, -17.106], [-6.019, 7.604, -17.09], [-7.061, 5.508, -17.09], [-3.933, 11.751, -17.07], [-4.962, 9.672, -17.057], [-1.823, 5.494, -17.045], [-3.926, 6.539, -17.052], [0.274, 9.679, -17.022], [-0.797, 2.37, -17.017], [2.345, 8.622, -17.009], [1.299, 6.532, -17.005], [-2.861, 3.406, -17.009], [-0.781, 7.574, -16.998], [0.252, 4.457, -16.996], [-4.448, 8.094, -15.965], [2.892, 7.034, -15.926], [-6.525, 3.925, -15.93], [-1.292, 9.159, -15.923], [0.768, 2.891, -15.909], [-3.412, 4.99, -15.897], [-0.264, 6.009, -15.874], [-2.356, 1.856, -15.846], [-2.908, 8.685, -15.047], [-1.864, 10.688, -15.006], [-5.007, 4.601, -14.988], [-7.095, 5.506, -14.96], [-5.972, 7.48, -14.952], [-3.92, 11.668, -14.895], [-1.854, 5.571, -14.898], [-4.939, 9.648, -14.863], [-3.927, 6.576, -14.848], [2.396, 8.59, -14.836], [-0.759, 2.312, -14.827], [1.34, 6.498, -14.804], [0.243, 9.717, -14.801], [-2.961, 3.425, -14.78], [-0.744, 7.58, -14.76], [0.259, 4.456, -14.726], [-2.492, 7.397, -13.301], [2.005, 4.703, -13.278], [0.902, 8.175, -13.229], [0.025, 0.643, -13.192], [-1.471, 4.011, -13.182], [-3.163, 9.969, -12.956], [-5.747, 5.82, -12.932], [-4.918, 3.016, -12.889], [-1.275, 2.127, -11.664], [1.754, 6.444, -11.667], [-2.156, 5.812, -11.554], [-4.222, 10.52, -10.498], [-4.549, 6.151, -10.437], [-3.713, 2.054, -10.417], [-0.147, 6.171, -9.976], [0.605, 2.221, -9.946], [-4.284, 8.388, -8.876], [-4.208, 4.104, -8.761], [-8.275, 4.2, -8.702], [-0.04, 8.402, -8.692], [-0.012, 4.135, -8.378], [-6.234, 4.088, -7.285], [2.152, 4.212, -7.215], [2.103, 8.365, -7.348], [-2.179, 4.197, -7.242], [-2.168, 8.386, -7.393], [-2.096, 10.398, -5.908], [-6.243, 6.231, -5.916], [2.101, 6.309, -5.894], [-2.098, 2.085, -5.909], [-2.103, 6.316, -5.927], [-4.176, 2.088, -4.326], [-4.176, 6.264, -4.326], [-4.176, 10.439, -4.326], [0.0, 2.088, -4.326], [0.0, 6.264, -4.326], [-4.176, 4.176, -2.748], [-4.176, 8.351, -2.748], [0.0, 0.0, -2.748], [0.0, 4.176, -2.748], [0.0, 8.351, -2.748], [-6.264, 4.176, -1.374], [2.088, 4.176, -1.374], [2.088, 8.351, -1.374], [-2.088, 4.176, -1.374], [-2.088, 8.351, -1.374], [-2.088, 10.439, 0.0], [-6.264, 6.264, 0.0], [2.088, 6.264, 0.0], [-2.088, 2.088, 0.0], [-2.088, 6.264, 0.0], [-4.176, 2.088, 1.579], [-4.176, 6.264, 1.579], [-4.176, 10.439, 1.579], [0.0, 2.088, 1.579], [0.0, 6.264, 1.579], [-4.176, 4.176, 3.158], [-4.176, 8.351, 3.158], [0.0, 0.0, 3.158], [0.0, 4.176, 3.158], [0.0, 8.351, 3.158], [-6.264, 4.176, 4.531], [2.088, 4.176, 4.531], [2.088, 8.351, 4.531], [-2.088, 4.176, 4.531], [-2.088, 8.351, 4.531], [-2.142, 10.46, 5.945], [-6.2, 6.254, 5.87], [2.02, 6.276, 5.896], [-2.107, 2.067, 5.904], [-2.025, 6.268, 5.903], [-4.098, 6.19, 7.483], [-4.189, 2.13, 7.533], [-4.304, 10.36, 7.533], [0.058, 2.106, 7.427], [-0.008, 6.298, 7.604], [-4.175, 12.539, 8.984], [-3.625, 4.188, 9.123], [-0.405, 8.45, 9.153], [-4.293, 8.184, 9.128], [0.158, 4.143, 9.167], [-6.208, 7.669, 10.604], [-0.833, 1.518, 10.805], [-2.468, 8.427, 10.753], [-3.166, 11.31, 10.825], [-1.636, 4.736, 10.764], [1.794, 6.053, 10.924], [0.878, 9.109, 11.097], [-4.972, 4.004, 11.083], [-2.008, 6.556, 12.42], [-4.132, 2.384, 12.553], [0.124, 5.531, 12.546], [-1.041, 3.373, 12.571], [0.994, 2.376, 12.602], [-3.118, 4.394, 12.612], [-5.062, 10.735, 12.611], [-5.183, 5.542, 12.642], [-3.028, 9.748, 12.634], [-4.025, 7.663, 12.666], [-0.897, 8.676, 12.67], [1.148, 7.556, 12.686], [2.162, 4.502, 12.656], [0.075, 0.27, 12.796], [-1.938, 1.33, 12.84], [-6.277, 3.4, 12.825], [-3.575, 6.055, 13.564], [-0.479, 7.053, 13.607], [0.553, 3.937, 13.62], [-4.589, 9.156, 13.656], [-6.737, 5.035, 13.69], [-2.557, 2.887, 13.693], [-1.488, 10.194, 13.71], [2.716, 8.092, 13.739], [-2.021, 6.56, 14.743], [0.041, 5.502, 14.758], [-4.105, 2.366, 14.794], [-3.056, 4.466, 14.789], [-0.98, 3.428, 14.796], [-5.154, 5.523, 14.805], [1.092, 2.4, 14.815], [-0.987, 8.623, 14.82], [1.109, 7.58, 14.819], [2.155, 4.456, 14.798], [3.231, 6.532, 14.815], [-4.09, 7.596, 14.82], [-3.048, 9.658, 14.828], [0.07, 0.302, 14.891], [-6.173, 3.404, 14.892], [-2.037, 1.344, 14.9], [-5.673, 7.074, 16.03], [-4.628, 3.947, 16.052], [-1.5, 4.985, 16.026], [-0.459, 1.854, 16.081], [-3.574, 11.249, 16.078], [-2.541, 8.112, 16.055], [0.592, 9.149, 16.064], [1.639, 6.021, 16.026], [2.158, 4.463, 16.955], [-5.152, 5.514, 16.968], [-2.018, 6.545, 16.948], [-0.978, 3.423, 16.963], [0.07, 0.29, 17.005], [-3.061, 9.681, 16.983], [-4.105, 2.374, 16.968], [1.12, 7.583, 16.97], [1.115, 2.374, 16.972], [-6.193, 3.427, 17.004], [-3.06, 4.465, 16.959], [-2.019, 1.323, 17.006], [3.198, 6.55, 16.97], [-4.112, 7.593, 16.968], [-0.974, 8.632, 16.974], [0.071, 5.504, 16.94], [-5.678, 7.08, 18.23], [-4.621, 3.947, 18.225], [-1.488, 4.985, 18.218], [-0.45, 1.867, 18.24], [-3.594, 11.243, 18.238], [-2.542, 8.107, 18.218], [0.588, 9.151, 18.23], [1.63, 6.018, 18.232], [0.593, 3.944, 18.501], [-6.721, 4.998, 18.508], [-3.587, 6.028, 18.484], [-2.535, 2.894, 18.497], [2.676, 8.106, 18.511], [-4.647, 9.159, 18.497], [-1.495, 10.203, 18.493], [-0.439, 7.061, 18.49], [2.151, 4.46, 19.78], [-5.147, 5.506, 19.751], [-2.014, 6.549, 19.726], [-0.973, 3.421, 19.773], [0.065, 0.285, 19.771], [-3.07, 9.673, 19.736], [-4.109, 2.371, 19.749], [1.112, 7.592, 19.771], [1.11, 2.381, 19.778], [-6.198, 3.418, 19.738], [-3.058, 4.459, 19.728], [-2.022, 1.326, 19.759], [3.203, 6.546, 19.776], [-4.1, 7.594, 19.745], [-0.981, 8.632, 19.73], [0.066, 5.502, 19.773], [0.588, 3.942, 20.702], [-6.717, 4.984, 20.666], [-3.575, 6.023, 20.652], [-2.544, 2.89, 20.664], [2.676, 8.114, 20.69], [-4.63, 9.152, 20.68], [-1.506, 10.199, 20.654], [-0.451, 7.075, 20.668]]}, "structure_relaxed_in_r2scan": {"lattice_angstrom": [[4.176, 8.351, 0.0], [-8.351, 4.176, 0.0], [-0.205, -4.153, 38.959]], "species": ["Be", "Be", "Be", "Be", "Be", "Be", "Be", "Be", "Be", "Be", "Be", "Be", "Be", "Be", "Be", "Be", "B", "B", "B", "B", "B", "B", "B", "B", "Be", "Be", "Be", "Be", "Be", "Be", "Be", "Be", "Be", "Be", "Be", "Be", "Be", "Be", "Be", "Be", "As", "As", "As", "As", "As", "Ga", "Ga", "Sb", "Ga", "Ga", "Ga", "Sb", "Sb", "Sb", "Sb", "Sb", "Ga", "Ga", "Ga", "Ga", "Ga", "As", "As", "As", "As", "As", "Ga", "Ga", "Ga", "Ga", "Ga", "Sb", "Sb", "Sb", "Sb", "Sb", "Ga", "Ga", "Ga", "Ga", "Ga", "As", "As", "As", "As", "As", "Ga", "Ga", "Ga", "Ga", "Ga", "Sb", "Sb", "Sb", "Sb", "Sb", "Ga", "Ga", "Ga", "Ga", "Ga", "As", "As", "As", "As", "As", "Ga", "Ga", "Ga", "Ga", "Ga", "Sb", "Sb", "Sb", "Sb", "Sb", "Ga", "Ga", "Ga", "Ga", "Ga", "As", "Ga", "As", "Ga", "As", "As", "As", "As", "Be", "Be", "Be", "Be", "Be", "Be", "Be", "Be", "Be", "Be", "Be", "Be", "Be", "Be", "Be", "Be", "B", "B", "B", "B", "B", "B", "B", "B", "Be", "Be", "Be", "Be", "Be", "Be", "Be", "Be", "Be", "Be", "Be", "Be", "Be", "Be", "Be", "Be", "B", "B", "B", "B", "B", "B", "B", "B", "Be", "Be", "Be", "Be", "Be", "Be", "Be", "Be", "Be", "Be", "Be", "Be", "Be", "Be", "Be", "Be", "Be", "Be", "Be", "Be", "Be", "Be", "Be", "Be", "Be", "Be", "Be", "Be", "Be", "Be", "Be", "Be", "Be", "Be", "Be", "Be", "Be", "Be", "Be", "Be", "Be", "Be", "Be", "Be", "Be", "Be", "Be", "Be", "B", "B", "B", "B", "B", "B", "B", "B"], "cartesian_positions_angstrom": [[-2.866, 8.605, -17.088], [-1.807, 10.712, -17.079], [-4.948, 4.444, -17.07], [-6.018, 7.599, -17.063], [-7.059, 5.497, -17.053], [-3.927, 11.752, -17.038], [-4.974, 9.667, -17.034], [-1.826, 5.486, -17.011], [-3.927, 6.536, -17.031], [0.271, 9.67, -17.003], [-0.793, 2.368, -16.998], [2.342, 8.618, -16.984], [1.298, 6.528, -16.979], [-2.861, 3.401, -16.985], [-0.785, 7.566, -16.978], [0.252, 4.449, -16.977], [-4.445, 8.099, -15.956], [2.881, 7.036, -15.906], [-6.52, 3.92, -15.915], [-1.299, 9.154, -15.914], [0.779, 2.882, -15.898], [-3.416, 4.986, -15.889], [-0.272, 6.005, -15.86], [-2.347, 1.852, -15.846], [-2.906, 8.682, -15.011], [-1.874, 10.683, -14.986], [-4.992, 4.557, -14.966], [-7.065, 5.503, -14.932], [-5.966, 7.498, -14.943], [-3.919, 11.678, -14.893], [-1.87, 5.574, -14.862], [-4.943, 9.645, -14.866], [-3.924, 6.572, -14.862], [2.396, 8.604, -14.824], [-0.742, 2.303, -14.822], [1.325, 6.506, -14.79], [0.247, 9.706, -14.819], [-2.93, 3.426, -14.787], [-0.75, 7.586, -14.765], [0.261, 4.446, -14.75], [-2.504, 7.37, -13.288], [1.992, 4.728, -13.275], [0.874, 8.187, -13.234], [0.036, 0.616, -13.203], [-1.449, 3.986, -13.176], [-3.204, 10.054, -13.001], [-5.613, 5.933, -12.957], [-4.873, 3.024, -12.894], [-1.281, 2.075, -11.678], [1.798, 6.483, -11.648], [-2.164, 5.755, -11.526], [-4.178, 10.528, -10.485], [-4.557, 6.128, -10.432], [-3.689, 2.059, -10.39], [-0.132, 6.184, -9.989], [0.601, 2.21, -9.943], [-4.291, 8.373, -8.884], [-4.208, 4.098, -8.732], [-8.278, 4.201, -8.68], [-0.065, 8.402, -8.674], [-0.008, 4.146, -8.382], [-6.243, 4.089, -7.261], [2.153, 4.212, -7.211], [2.093, 8.363, -7.342], [-2.177, 4.202, -7.232], [-2.188, 8.382, -7.379], [-2.1, 10.39, -5.898], [-6.244, 6.234, -5.915], [2.101, 6.314, -5.895], [-2.096, 2.079, -5.911], [-2.104, 6.313, -5.922], [-4.176, 2.088, -4.326], [-4.176, 6.264, -4.326], [-4.176, 10.439, -4.326], [0.0, 2.088, -4.326], [0.0, 6.264, -4.326], [-4.176, 4.176, -2.748], [-4.176, 8.351, -2.748], [0.0, 0.0, -2.748], [0.0, 4.176, -2.748], [0.0, 8.351, -2.748], [-6.264, 4.176, -1.374], [2.088, 4.176, -1.374], [2.088, 8.351, -1.374], [-2.088, 4.176, -1.374], [-2.088, 8.351, -1.374], [-2.088, 10.439, 0.0], [-6.264, 6.264, 0.0], [2.088, 6.264, 0.0], [-2.088, 2.088, 0.0], [-2.088, 6.264, 0.0], [-4.176, 2.088, 1.579], [-4.176, 6.264, 1.579], [-4.176, 10.439, 1.579], [0.0, 2.088, 1.579], [0.0, 6.264, 1.579], [-4.176, 4.176, 3.158], [-4.176, 8.351, 3.158], [0.0, 0.0, 3.158], [0.0, 4.176, 3.158], [0.0, 8.351, 3.158], [-6.264, 4.176, 4.531], [2.088, 4.176, 4.531], [2.088, 8.351, 4.531], [-2.088, 4.176, 4.531], [-2.088, 8.351, 4.531], [-2.183, 10.461, 5.962], [-6.169, 6.252, 5.851], [2.051, 6.278, 5.874], [-2.051, 2.065, 5.921], [-2.032, 6.262, 5.915], [-4.098, 6.192, 7.506], [-4.195, 2.075, 7.484], [-4.346, 10.424, 7.562], [0.145, 2.067, 7.407], [0.03, 6.326, 7.57], [-4.202, 12.603, 9.115], [-3.656, 4.098, 9.055], [-0.423, 8.435, 9.155], [-4.321, 8.223, 9.13], [0.286, 4.163, 9.043], [-6.182, 7.622, 10.648], [-1.006, 1.683, 10.779], [-2.464, 8.46, 10.724], [-3.097, 11.222, 10.79], [-1.626, 4.221, 10.517], [1.724, 6.042, 10.968], [0.828, 9.105, 11.133], [-4.947, 3.986, 11.091], [-2.046, 6.631, 12.62], [-4.146, 2.395, 12.601], [0.127, 5.55, 12.604], [-1.055, 3.366, 12.651], [0.965, 2.371, 12.644], [-3.13, 4.406, 12.612], [-5.092, 10.752, 12.624], [-5.213, 5.525, 12.627], [-3.047, 9.752, 12.681], [-4.102, 7.652, 12.662], [-0.915, 8.705, 12.673], [1.138, 7.583, 12.705], [2.131, 4.508, 12.673], [0.036, 0.311, 12.753], [-1.975, 1.326, 12.841], [-6.287, 3.409, 12.809], [-3.598, 6.061, 13.576], [-0.494, 7.069, 13.636], [0.527, 3.953, 13.631], [-4.616, 9.163, 13.652], [-6.763, 5.034, 13.686], [-2.578, 2.901, 13.708], [-1.51, 10.206, 13.723], [2.697, 8.096, 13.739], [-2.037, 6.562, 14.801], [0.018, 5.505, 14.783], [-4.128, 2.379, 14.801], [-3.076, 4.467, 14.791], [-1.012, 3.435, 14.811], [-5.174, 5.532, 14.789], [1.073, 2.398, 14.81], [-1.009, 8.643, 14.818], [1.096, 7.59, 14.817], [2.135, 4.468, 14.796], [3.202, 6.55, 14.81], [-4.107, 7.607, 14.814], [-3.065, 9.676, 14.83], [0.049, 0.304, 14.864], [-6.196, 3.426, 14.87], [-2.051, 1.345, 14.884], [-5.691, 7.085, 16.035], [-4.648, 3.956, 16.06], [-1.523, 4.995, 16.048], [-0.474, 1.863, 16.088], [-3.598, 11.256, 16.085], [-2.559, 8.12, 16.063], [0.573, 9.158, 16.074], [1.614, 6.028, 16.044], [2.138, 4.467, 16.962], [-5.167, 5.525, 16.967], [-2.037, 6.554, 16.975], [-0.994, 3.43, 16.975], [0.052, 0.298, 16.998], [-3.08, 9.687, 16.989], [-4.124, 2.382, 16.977], [1.093, 7.588, 16.98], [1.097, 2.389, 16.973], [-6.21, 3.426, 16.999], [-3.084, 4.476, 16.97], [-2.035, 1.333, 17.004], [3.18, 6.55, 16.972], [-4.129, 7.6, 16.972], [-0.99, 8.634, 16.983], [0.051, 5.513, 16.959], [-5.693, 7.086, 18.237], [-4.64, 3.955, 18.231], [-1.512, 4.992, 18.234], [-0.464, 1.868, 18.239], [-3.61, 11.252, 18.237], [-2.562, 8.116, 18.234], [0.573, 9.158, 18.235], [1.614, 6.026, 18.238], [0.577, 3.951, 18.521], [-6.739, 5.006, 18.522], [-3.608, 6.038, 18.504], [-2.552, 2.901, 18.519], [2.66, 8.115, 18.527], [-4.662, 9.166, 18.514], [-1.513, 10.21, 18.515], [-0.458, 7.07, 18.514], [2.138, 4.469, 19.789], [-5.166, 5.514, 19.76], [-2.032, 6.556, 19.748], [-0.99, 3.433, 19.782], [0.051, 0.29, 19.776], [-3.085, 9.685, 19.754], [-4.125, 2.381, 19.758], [1.098, 7.599, 19.777], [1.099, 2.388, 19.788], [-6.214, 3.429, 19.749], [-3.078, 4.469, 19.744], [-2.039, 1.334, 19.771], [3.182, 6.555, 19.782], [-4.118, 7.603, 19.764], [-0.996, 8.642, 19.751], [0.051, 5.51, 19.782], [0.573, 3.948, 20.706], [-6.734, 4.992, 20.678], [-3.598, 6.033, 20.667], [-2.558, 2.9, 20.672], [2.662, 8.124, 20.699], [-4.647, 9.166, 20.69], [-1.518, 10.21, 20.662], [-0.464, 7.082, 20.676]]}}], "notes_on_the_results": {"notes": ["in cell 1 the two interfaces together are rich in the semiconductor's anions, as the search could choose among a face's endings and add atoms; a real contact with fewer to draw on could have another barrier", "the search could add or remove atoms at the chemical potentials given, as if from a reservoir, and the interface energy includes what that gained; had the two crystals been their only source, with pure elements left over or the alloy's proportions shifted, the same cells would give 1.39 J/m², or less if those elements reacted in turn", "along (001) this ordered alloy is a stack of pure planes, and the search tried only three of each face's four endings, so which parent compound's layer meets the contact, and a surplus of up to a plane, may come from that limit or from only a slight preference"]}, "run_times": ["structure search with the learned potential PET-MAD (233 atoms): 1,468 s on 16 vCPUs (AMD EPYC).", "r²SCAN relaxation in our DFT code (233 atoms): 928 s on 16 vCPUs (AMD EPYC).", "r²SCAN single point in our DFT code (233 atoms): 437 s on 60 vCPUs (AMD EPYC)."]}